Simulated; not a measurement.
{"formula": "TiWN2", "space_group": "P4/mmm", "property": "vacancy", "of": {"defect": "W vacancy", "charge": 0}, "method": {"name": "r²SCAN supercell, relaxed in a fixed cell", "program": "dft", "known_error": "In 25 pure metals the vacancy's energy was 0.3 eV from the measured one on average and up to 1.1 eV off; no alloy or metallic compound was checked, and of magnetic compounds only two oxides, whose O vacancies were 0.3 and 0.9 eV too high."}, "notes": ["The values leave out spin–orbit coupling."], "structure": {"cell": {"a": 3.027, "c": 4.275}, "sites": [["Ti", "1a", 0, 0, 0], ["W", "1d", 0.5, 0.5, 0.5], ["N", "1b", 0, 0, 0.5], ["N", "1c", 0.5, 0.5, 0]], "relaxed_in": "r²SCAN", "starting_structure": "an ordered model of a disordered alloy, made by putting other elements into a structure from the Materials Project or the Crystallography Open Database and relaxing it with the learned potential PET-OMat"}, "values": {"formation_energy_with_its_atom_put_in_its_element_eV": null, "element_as": null, "change_of_net_moment_muB": null}, "ground_state": {"method": "r²SCAN", "program": "dft", "energy_above_hull_meV_per_atom": 317, "magnetic_order": "none"}, "notes_on_the_results": {"notes": ["Its energy isn't settled. The crystal itself has a lower form, into which the defect lets it relax. With the atom put back, the supercell of 72 atoms relaxes to 78 meV per atom under the crystal, or 5.64 eV in all. There W has moved furthest, by 0.25 Å, and to within 0.1 Å the space group is P-1. In a supercell of 72 atoms that repeats every 9.6 Å, the calculation gave −2.96 eV for the vacancy, against bcc W (space group Im-3m). The vacancy is set against the supercell relaxed without it, which lies 5.64 eV under the undistorted crystal. A lone vacancy's energy in this crystal may be very different, so nothing here counts as a value. A learned potential (PET-OMat) finds the crystal itself ready to distort, as DFT does, so DFT started from the undistorted crystal. Other minima weren't looked for, and one may be lower."]}, "run_times": {"this_property": ["The learned potential PET-OMat, relaxations of a supercell with a vacancy (71 atoms, 1 defect position): 27 s on 16 vCPUs (AMD EPYC).", "r²SCAN relaxation in a fixed cell, 2 runs (3×3×3 k-mesh): 59 s (72 atoms, 10 steps) and 91 s (71 atoms, 11 steps) on 16 vCPUs (AMD EPYC).", "r²SCAN single point, 5 runs: from 35 s (4 atoms, 3,888 k-points) to 3.1 min (71 atoms, 6×6×6 k-mesh) on 16 vCPUs, summing to 8.8 min.", "r²SCAN single point (4 atoms, 486 k-points): 16 s on 4 vCPUs (Intel Xeon Platinum 8259CL).", "Together these used 3.2 vCPU-hours.", "Its runs, timed or not, include those on the perfect crystal, but not any shared ones behind its element's energy."]}}